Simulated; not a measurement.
{"formula": "Sr3Y4S8", "space_group": "C2/m", "property": "band gap", "method": {"name": "HSE06, without phonons or spin–orbit coupling", "program": "dft", "known_error": "In our tests HSE06 closed several narrow gaps, of up to 0.3 eV, and an optical one of 0.75 eV. A zero can also be false where the real crystal has a lower symmetry."}, "notes": ["The calculation keeps the crystal's symmetry, so it could miss a gap that needs orbitals or charges to order, or atoms to pair."], "structure": {"cell": {"a": 11.39, "b": 11.424, "c": 7.996, "beta": 134.26}, "sites": [["Sr", "2a", 0, 0, 0], ["Sr", "4e", 0.25, 0.25, 0], ["Y", "2b", 0, 0.5, 0], ["Y", "2d", 0, 0.5, 0.5], ["Y", "4f", 0.25, 0.25, 0.5], ["S", "4g", 0, 0.2569, 0], ["S", "4h", 0, 0.2582, 0.5], ["S", "4i", 0.2625, 0, 0.5143], ["S", "4i", 0.2716, 0, 0.0242]], "relaxed_in": "r²SCAN+rVV10", "starting_structure": "a calculated one from the Alexandria database"}, "values": {"band_gap_eV": 0.0}, "ground_state": {"method": "r²SCAN+rVV10", "program": "dft", "energy_above_hull_meV_per_atom": 72, "band_gap_eV": 0.0, "magnetic_order": "none"}, "run_times": {"this_property": ["HSE06 single point with band energies (15 atoms, 48 k-points, bands at 9 k-points): 36 s on 16 vCPUs (AMD EPYC)."]}}